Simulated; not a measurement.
{"material": "amorphous SiO₂/largely crystalline HfO₂ with an oxide layer of 50% Bi and 50% Ca", "family": "dipole layers between amorphous silica and largely crystalline hafnia", "design": {"dopant": "Ca", "codopant": "Bi", "share": 50}, "added_cations_1e14_per_cm2": {"Bi": 3.63, "Ca": 3.63}, "method": "Learned potentials made this structure. NEP89 quenched the two films, and PET-MAD relaxed them, and then, with every mass set to 25 u, melted the middle of the stack at 5000 K, held it at 3200 K for 4.5 ps, cooled it to 1400 K in 9 ps and then to 100 K, and relaxed it. r²SCAN at 500 eV (PAW, Γ point, dipole correction) then relaxed it for up to 12 steps, towards 0.12 eV/Å. Atoms tagged 0 stayed where the potentials put them, and those tagged 2 moved as one body. The undoped stacks' and crystalline oxides' values were calculated beforehand in the DFT code, with the same PAW files. A threshold shift is the vacuum step of a blank, which is the same stack with a layer of HfO₂, less this stack's.", "check_against_measurements": "This method missed its check: for six elements, differences between mean shifts were 0.32 V off, where 0.25 was allowed and predicting no change gives 0.44. That supports a large change's direction, and not its size. The other quantities are unchecked. No measured shift was compared for Bi. No measured shift was compared for Ca.", "limits": "There is no silicon channel, gate metal or fixed charge, and the layer was put at the interface by hand. The potentials have no explicit long-range electrostatics. PET-MAD's energies favour large dipoles more than r²SCAN's do, so it probably exaggerates differences between layers. The slab's free faces can set its gap. The melt's height is fixed by an assumed volume for each oxide, which the added thickness mostly repeats.", "note": "This is one small glass. Its step scatters from glass to glass by 0.6 to 1.2 V, depending on the layer, so only the mean of many is a prediction. A state's shares are as the DFT code divides it among the atoms, and another division would give other shares.", "zero_of_the_shifts": "The blank only adds HfO₂ to HfO₂, which should shift nothing, yet its vacuum step lies 0.26 ± 0.05 V from that of the stack with no layer, for an unknown cause. So the zero of these shifts is unsure by about that much, and those from the blank were mostly more negative than the measured ones.", "threshold_shift_of_all_cells_V": {"mean": -0.897, "standard_error": 0.081, "cells": 127, "mean_from_the_stack_with_no_layer": -0.626}, "r2SCAN": {"vacuum_step_hafnia_less_silica_eV": -0.472, "slab_gap_eV": 3.852, "highest_filled_state_shares": {"Si": 0.0, "O": 0.81, "Hf": 0.05, "Ca": 0.0, "Bi": 0.13}, "lowest_empty_state_shares": {"Si": 0.02, "O": 0.47, "Hf": 0.03, "Ca": 0.03, "Bi": 0.45}, "threshold_shift_V": -0.775, "largest_force_left_eV_per_angstrom": 0.111, "dopants": {"Bi": {"effective_coordination_number": 3.84, "oxygen_bond_angstrom": 2.213, "share_of_its_oxygens_on_Si": 0.2, "share_of_its_oxygens_on_Hf": 0.8}, "Ca": {"effective_coordination_number": 4.88, "oxygen_bond_angstrom": 2.369, "share_of_its_oxygens_on_Si": 0.44, "share_of_its_oxygens_on_Hf": 0.62}}, "Si_O_Si_bridges": 43, "oxygens_on_one_Si": 10, "O_O_bonds": 0}, "structure_from_the_learned_potentials": {"cell_angstrom": [10.5, 10.5, 29.0], "elements": "Si O O O O O O Si O Si O O Si O Si Si O O O O O O O Si O Si Si Si O Si O O Si O Si O O O Si Si O O O O O O Si Si O O O O O O Si Si O O O O O Si Si O O O O Si O Si O Si Hf O O Hf O O Hf Hf Hf O O Hf O O Hf O O O O O O Hf Hf O O Hf O O O O O O O O Hf O O Hf O O Hf Hf O O Hf O O O O O O Hf O Hf O O O Hf O O O Hf Hf Hf Hf O O O O O Hf Hf O O O O Ca O Bi Bi O O Ca Bi Bi O Ca Ca O O", "tags": "111010101010111010011001010101100011111010010110000111001101001101000001211112221112221121212212111211121112221221221211222121111212212121212222111111111111111111", "positions_angstrom": [[8.025, 3.049, 11.695], [1.869, 6.162, 11.029], [1.62, 2.725, 11.605], [4.388, 4.452, 6.08], [3.974, 5.922, 9.619], [7.135, 4.186, 6.013], [9.982, 7.798, 14.164], [8.097, 5.47, 6.389], [6.989, 1.809, 12.12], [2.338, 1.19, 5.824], [6.158, 1.225, 9.816], [5.652, 2.505, 7.458], [5.436, 6.354, 9.109], [8.236, 6.169, 10.309], [9.761, 3.754, 16.135], [0.326, 8.301, 8.45], [7.925, 8.606, 11.323], [5.387, 7.601, 8.058], [7.51, 8.94, 6.991], [5.714, 9.845, 11.661], [1.84, 6.134, 13.995], [2.685, 3.723, 7.792], [7.8, 0.941, 7.582], [0.279, 2.956, 10.624], [9.202, 10.196, 5.436], [5.789, 0.953, 11.369], [0.176, 9.542, 5.767], [3.464, 6.31, 13.935], [9.549, 5.746, 5.688], [3.243, 2.588, 11.211], [9.154, 5.029, 15.334], [5.148, 8.707, 5.796], [6.307, 1.23, 8.229], [0.181, 9.492, 7.381], [1.269, 7.685, 11.181], [10.191, 4.427, 10.117], [9.365, 8.274, 9.158], [1.747, 8.535, 12.436], [8.677, 4.826, 9.531], [5.132, 10.328, 6.052], [3.714, 4.106, 11.412], [1.743, 5.409, 5.852], [5.978, 4.854, 8.294], [4.004, 6.447, 12.385], [0.517, 6.892, 7.659], [3.344, 2.054, 9.68], [3.406, 5.667, 11.108], [0.481, 6.482, 6.085], [0.49, 7.967, 5.3], [2.345, 2.781, 5.367], [3.814, 0.568, 5.507], [5.896, 7.226, 10.492], [1.373, 8.417, 9.7], [9.547, 2.339, 11.498], [2.765, 4.144, 6.222], [6.256, 7.944, 6.727], [7.746, 3.625, 10.15], [4.373, 5.251, 14.693], [8.501, 5.274, 7.964], [4.348, 1.595, 11.894], [6.557, 0.323, 5.389], [7.849, 10.387, 6.32], [6.358, 8.3, 11.672], [10.196, 7.296, 11.461], [1.267, 0.123, 5.195], [0.792, 2.326, 9.24], [5.297, 0.058, 7.678], [2.272, 2.344, 8.538], [1.971, 1.234, 7.408], [5.749, 4.013, 6.904], [7.004, 6.656, 6.109], [8.902, 7.616, 10.539], [9.979, 2.187, 23.37], [2.424, 0.416, 20.055], [4.948, 3.748, 19.425], [9.107, 5.688, 19.752], [0.117, 1.868, 18.737], [3.581, 3.936, 23.796], [2.138, 7.434, 22.275], [4.729, 5.684, 23.363], [1.451, 8.237, 14.507], [0.832, 3.756, 16.552], [4.912, 7.357, 19.933], [9.977, 5.686, 23.378], [5.979, 5.685, 21.778], [6.021, 0.434, 23.744], [8.832, 2.346, 19.526], [7.642, 4.009, 20.097], [8.829, 7.437, 23.805], [8.121, 0.435, 20.104], [8.832, 0.443, 23.805], [10.096, 3.922, 20.023], [8.83, 3.935, 23.8], [4.727, 9.182, 23.368], [9.016, 9.062, 19.822], [0.728, 9.18, 21.793], [9.548, 2.392, 15.163], [6.631, 4.146, 18.174], [7.783, 5.858, 18.191], [0.772, 3.938, 23.743], [5.159, 8.997, 18.111], [0.039, 5.674, 18.298], [6.047, 0.346, 16.4], [3.256, 9.183, 21.981], [5.192, 5.716, 18.028], [2.442, 7.384, 20.163], [1.177, 7.406, 18.489], [8.508, 2.188, 21.981], [0.772, 0.436, 23.743], [7.394, 7.436, 22.271], [4.914, 0.521, 19.599], [3.58, 7.434, 23.795], [9.979, 9.186, 23.38], [3.875, 5.615, 19.704], [8.507, 9.188, 21.994], [3.253, 5.685, 21.98], [6.418, 0.114, 18.285], [0.735, 2.185, 21.787], [7.083, 2.046, 18.349], [2.594, 8.942, 18.161], [0.727, 5.689, 21.791], [3.259, 2.183, 21.986], [6.021, 3.941, 23.743], [3.729, 2.174, 19.797], [3.581, 0.432, 23.799], [3.808, 9.121, 19.686], [6.125, 3.772, 16.29], [2.541, 5.577, 18.203], [10.176, 7.415, 19.971], [7.395, 0.438, 22.277], [7.648, 7.453, 20.172], [8.506, 5.688, 21.99], [6.02, 7.431, 23.739], [6.348, 7.371, 18.414], [7.392, 3.938, 22.271], [1.08, 3.882, 18.586], [4.727, 2.185, 23.376], [7.758, 9.046, 18.226], [5.981, 2.191, 21.793], [2.471, 3.927, 20.215], [0.771, 7.437, 23.753], [5.982, 9.181, 21.786], [2.143, 3.934, 22.27], [2.144, 0.434, 22.272], [3.562, 7.809, 14.686], [6.534, 7.432, 16.118], [8.054, 4.197, 12.803], [8.813, 3.453, 17.474], [6.718, 5.362, 14.672], [8.77, 10.135, 15.483], [9.141, 8.054, 16.101], [5.524, 8.881, 15.009], [0.868, 7.763, 16.453], [2.796, 2.51, 18.08], [7.409, 1.959, 15.91], [10.02, 0.555, 14.088], [1.422, 0.374, 17.852], [1.209, 10.208, 14.945], [10.086, 5.617, 13.361], [3.754, 4.3, 16.586], [6.29, 7.752, 13.198], [10.49, 9.381, 18.495]]}, "structure_after_r2SCAN": {"cell_angstrom": [10.5, 10.5, 29.0], "elements": "Si O O O O O O Si O Si O O Si O Si Si O O O O O O O Si O Si Si Si O Si O O Si O Si O O O Si Si O O O O O O Si Si O O O O O O Si Si O O O O O Si Si O O O O Si O Si O Si Hf O O Hf O O Hf Hf Hf O O Hf O O Hf O O O O O O Hf Hf O O Hf O O O O O O O O Hf O O Hf O O Hf Hf O O Hf O O O O O O Hf O Hf O O O Hf O O O Hf Hf Hf Hf O O O O O Hf Hf O O O O Ca O Bi Bi O O Ca Bi Bi O Ca Ca O O", "tags": "111010101010111010011001010101100011111010010110000111001101001101000001211112221112221121212212111211121112221221221211222121111212212121212222111111111111111111", "positions_angstrom": [[8.044, 2.942, 11.613], [1.882, 6.098, 10.915], [1.628, 2.65, 11.587], [4.388, 4.452, 6.08], [3.965, 5.909, 9.52], [7.135, 4.186, 6.013], [10.17, 7.619, 13.922], [8.097, 5.47, 6.389], [7.015, 1.717, 12.08], [2.338, 1.19, 5.824], [6.143, 1.212, 9.805], [5.652, 2.505, 7.458], [5.442, 6.335, 9.076], [8.281, 6.121, 10.328], [10.01, 3.486, 15.803], [0.326, 8.301, 8.45], [7.944, 8.577, 11.269], [5.387, 7.601, 8.058], [7.51, 8.94, 6.991], [5.714, 9.782, 11.599], [1.959, 5.869, 13.764], [2.685, 3.723, 7.792], [7.8, 0.941, 7.582], [0.286, 2.897, 10.616], [9.202, 10.196, 5.436], [5.789, 0.889, 11.347], [0.176, 9.542, 5.767], [3.578, 6.046, 13.781], [9.549, 5.746, 5.688], [3.25, 2.524, 11.184], [9.429, 4.808, 15.071], [5.148, 8.707, 5.796], [6.307, 1.23, 8.229], [0.181, 9.492, 7.381], [1.344, 7.641, 11.083], [10.19, 4.384, 10.169], [9.358, 8.255, 9.122], [1.915, 8.443, 12.318], [8.69, 4.786, 9.527], [5.132, 10.328, 6.052], [3.712, 4.046, 11.295], [1.743, 5.409, 5.852], [5.978, 4.854, 8.294], [4.092, 6.362, 12.244], [0.517, 6.892, 7.659], [3.339, 1.983, 9.657], [3.418, 5.61, 11.0], [0.481, 6.482, 6.085], [0.49, 7.967, 5.3], [2.345, 2.781, 5.367], [3.814, 0.568, 5.507], [5.95, 7.159, 10.439], [1.422, 8.428, 9.635], [9.548, 2.211, 11.414], [2.765, 4.144, 6.222], [6.256, 7.944, 6.727], [7.769, 3.543, 10.07], [4.512, 4.939, 14.425], [8.501, 5.274, 7.964], [4.358, 1.547, 11.882], [6.557, 0.323, 5.389], [7.849, 10.387, 6.32], [6.383, 8.245, 11.613], [10.267, 7.299, 11.355], [1.267, 0.123, 5.195], [0.787, 2.336, 9.206], [5.297, 0.058, 7.678], [2.272, 2.344, 8.538], [1.971, 1.234, 7.408], [5.749, 4.013, 6.904], [7.004, 6.656, 6.109], [8.931, 7.584, 10.508], [10.173, 1.803, 23.036], [2.661, 0.041, 19.722], [5.182, 3.369, 19.11], [9.338, 5.299, 19.44], [0.339, 1.507, 18.371], [3.775, 3.552, 23.462], [2.332, 7.051, 21.941], [4.923, 5.3, 23.029], [1.62, 7.996, 14.362], [1.082, 3.418, 16.218], [5.134, 6.993, 19.613], [10.171, 5.302, 23.044], [6.173, 5.301, 21.444], [6.215, 0.05, 23.41], [9.084, 1.971, 19.22], [7.883, 3.638, 19.764], [9.023, 7.054, 23.471], [8.333, 0.055, 19.769], [9.026, 0.059, 23.47], [10.338, 3.537, 19.702], [9.024, 3.551, 23.466], [4.922, 8.798, 23.034], [9.272, 8.68, 19.541], [0.922, 8.796, 21.459], [9.771, 2.19, 14.745], [6.866, 3.784, 17.86], [8.022, 5.494, 17.869], [0.966, 3.554, 23.409], [5.435, 8.655, 17.803], [0.276, 5.294, 17.999], [6.353, 0.017, 16.138], [3.45, 8.799, 21.647], [5.428, 5.343, 17.728], [2.669, 7.003, 19.848], [1.394, 7.026, 18.207], [8.702, 1.804, 21.647], [0.966, 0.053, 23.409], [7.588, 7.053, 21.937], [5.155, 0.168, 19.268], [3.774, 7.051, 23.461], [10.173, 8.802, 23.046], [4.098, 5.245, 19.387], [8.701, 8.805, 21.66], [3.447, 5.301, 21.645], [6.712, -0.232, 18.03], [0.929, 1.802, 21.453], [7.35, 1.699, 18.033], [2.862, 8.534, 17.831], [0.921, 5.306, 21.457], [3.453, 1.8, 21.652], [6.216, 3.558, 23.409], [3.964, 1.808, 19.491], [3.775, 0.049, 23.465], [4.047, 8.753, 19.361], [6.334, 3.408, 15.982], [2.778, 5.204, 17.88], [10.4, 7.027, 19.672], [7.589, 0.054, 21.942], [7.879, 7.075, 19.856], [8.7, 5.304, 21.656], [6.214, 7.047, 23.405], [6.586, 6.996, 18.121], [7.586, 3.554, 21.937], [1.312, 3.506, 18.258], [4.921, 1.801, 23.041], [8.032, 8.67, 17.928], [6.175, 1.807, 21.459], [2.693, 3.554, 19.887], [0.965, 7.053, 23.419], [6.176, 8.797, 21.452], [2.337, 3.55, 21.936], [2.338, 0.05, 21.938], [3.652, 7.473, 14.629], [6.74, 7.118, 15.883], [8.085, 4.113, 12.676], [9.061, 3.118, 17.122], [6.857, 5.095, 14.474], [9.066, 9.952, 15.309], [9.286, 7.82, 15.851], [5.586, 8.624, 14.991], [0.992, 7.451, 16.221], [3.046, 2.144, 17.762], [7.692, 1.635, 15.615], [10.298, 0.281, 13.851], [1.685, 0.004, 17.547], [1.462, 9.972, 14.809], [10.253, 5.439, 13.107], [3.976, 3.888, 16.296], [6.344, 7.67, 13.113], [10.768, 9.035, 18.266]]}, "run_times": ["melt and quench of 2 cells with the learned potential PET-MAD, 64 runs (162 atoms): 3,067 to 6,773 s each on 4 vCPUs (AMD EPYC, Intel Xeon).", "r²SCAN relaxation, 128 runs (162 atoms): 112 to 903 s each on 16 vCPUs (AMD EPYC, Intel Xeon).", "HSE06 single point, 4 runs (162 atoms): 463 to 796 s each on 16 vCPUs (AMD EPYC)."]}